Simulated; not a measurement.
{"formula": "Bi2O3", "space_group": "P2_1/c", "property": "the gap in a hybrid whose share of exact exchange follows the crystal's screening", "method": {"name": "a dielectric-dependent hybrid, starting from the crystal as relaxed in r²SCAN", "program": "dft", "run_in": "DD-r²SCANH with spin–orbit coupling", "in_general": "DD-r²SCANH is r²SCAN with a share 1/ε∞ of exact exchange at every range. Elements beyond Ni bring spin–orbit coupling, except beside some lanthanides. Zero-point motion, narrowing wide gaps by up to 1 eV, is omitted. Allowing for both, over 39 solids (Riemelmoser et al., 2026, Nat. Commun. 17, 8323) its mean error was 0.1 eV for gaps under 4.5 eV and 0.4 above. HSE06 rivals it only below 2 eV. The DFT code gives the permittivity and the levels, and our own scripts find the band edges among them.", "caveats": ["This hybrid has no fitted number, but its authors chose r²SCAN as its base by agreement with measured band gaps, and this crystal may have been among those compared."]}, "notes": ["The DFT code calculated the crystal as relaxed in r²SCAN, with no atom moved, in the dielectric-dependent hybrid DD-r²SCANH, which here is r²SCAN with 16.9% exact exchange at every range."], "values": {"band_gap_by_DD-r²SCANH_in_eV": 3.52, "excess_of_the_least_direct_gap_over_the_band_gap_by_DD-r²SCANH_in_eV": 0.16, "electronic_permittivity_by_r²SCAN": 5.92}, "structure": {"cell": {"a": 5.87, "b": 8.222, "c": 7.514, "beta": 112.94}, "sites": [["Bi", "4e", 0.0239, 0.1821, 0.3623], ["Bi", "4e", 0.4589, 0.5419, 0.723], ["O", "4e", 0.232, 0.5288, 0.9911], ["O", "4e", 0.2652, 0.5478, 0.3731], ["O", "4e", 0.277, 0.1963, 0.2084]], "relaxed_in": "r²SCAN", "starting_structure": "a measured one from the Crystallography Open Database"}, "notes_on_the_results": {"notes": ["That share is the inverse of the electronic permittivity, which by perturbation theory in r²SCAN is 5.92, the mean of the principal values 5.54, 5.89 and 6.33.", "Band gap in DD-r²SCANH, with spin–orbit coupling: 3.52 eV, indirect, from a point near k = (0.14, 0, −0.52) to a point near k = (0.3, 0, 0.22). At their nearest, the two edges' k-points lie 0.23 Å⁻¹ apart. The least direct gap is 3.68 eV, at a point near k = (0.26, 0, 0.28). Without the coupling the band gap is 3.82 eV. The change that the coupling makes was found on a coarser k-mesh. Here k is in the reciprocal axes of the conventional cell."]}, "run_times": {"this_calculation": ["r²SCAN DFPT permittivity and Born charges with their ground state (20 atoms, 48 k-points, 288-point k-mesh for the field's response in a reduced basis): 5.1 min on 16 vCPUs (AMD EPYC).", "r²SCAN-based global hybrid single point with band energies, 2 runs (20 atoms, bands at 10 k-points): 3.1 min (12 k-points) and 3.7 min (36 k-points) on 16 vCPUs (Intel Xeon).", "r²SCAN-based global hybrid+SOC single point with band energies (20 atoms, 12 k-points, bands at 3 k-points): 4.8 min on 32 vCPUs (AMD EPYC).", "Together these used 5.7 vCPU-hours."]}}